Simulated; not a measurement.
{"formula": "GaAl3O6", "space_group": "P-1", "property": "doping limits", "method": {"name": "r²SCAN supercells of the charged native defects, at one k-point, corrected for their size, and set against HSE06's band edges, with the energies of some that come near setting a limit from a larger supercell of 240 atoms", "program": "VASP 6.6.1, with our DFT code for the band edges and the permittivity, and pydefect 0.10.1 for the correction", "known_error": "Where two crystals' limits differed by 0.75 eV or more, the one with the lower value had reached the higher measured carrier density in 26 of 26 p-type pairs, mostly against three oxides, and 36 of 47 n-type ones, and in wide gaps the limits can be too hopeful by 0.7 eV or more."}, "notes": ["The limits are from vacancies of Ga, Al and O; interstitial Ga, Al and O; the antisites O on Ga, O on Al, Ga on O, Al on O and Ga on Al. Of the sites of O, only three were calculated. Net charges are in brackets, with any spin. With its electrons paired, each is taken at its usual charges, or, if it has none, at growing charges of both signs, up to one that is too great for it, and beyond 4 only as far as its ions' full charges lead. Unpaired electrons are tried where one of those states has a level for them. A listed state needn't be the defect's stable one anywhere in the gap, and at a high charge may include carriers that the host traps beside it. The supercell has 120 atoms, and its images lie 10.2 Å apart. There, at one mean-value k-point, away from Γ, VASP relaxed 212 defect structures with PBEsol, and then, with r²SCAN, each defect's best at each charge that it held. A relaxation stops, often at its first step in the second functional, once it is predicted to gain under 4 meV more in the first or 8 meV in the second, and that gain is counted. One that runs out of steps may have up to 50 meV left. The size correction (after Kumagai and Oba) uses a static permittivity of 8.2 to 9.6 by axis.", "A limit is the Fermi level at which the first of these native defects costs nothing, and says nothing of whether a dopant dissolves or is shallow.", "The remaining notes are on the crystal's structure and ground state.", "The gap in r²SCAN is typically 20 to 30% too narrow, by our tests."], "caution": "Some of these results are doubtful; see the notes after them.", "structure": {"cell": {"a": 5.67, "b": 5.864, "c": 6.13, "alpha": 76.17, "beta": 76.28, "gamma": 89.99}, "sites": [["Ga", "2i", 0.2041, 0.2051, 0.181], ["Al", "2i", 0.2035, 0.7043, 0.1822], ["Al", "2i", 0.3173, 0.0799, 0.6822], ["Al", "2i", 0.3179, 0.579, 0.6813], ["O", "2i", 0.1093, 0.3299, 0.6803], ["O", "2i", 0.1165, 0.8329, 0.6678], ["O", "2i", 0.2577, 0.5078, 0.003], ["O", "2i", 0.2586, 0.9907, 0.0034], ["O", "2i", 0.433, 0.6613, 0.3453], ["O", "2i", 0.4389, 0.1643, 0.3518]], "relaxed_in": "r²SCAN", "starting_structure": "an ordered model of a disordered alloy, made by putting other elements into a structure from the Materials Project or the Crystallography Open Database and relaxing it with the learned potential PET-OMat"}, "values": {"host_band_gap_eV": 5.76, "p_type_limit_above_valence_band_eV": null, "n_type_limit_below_conduction_band_eV": 0.46, "growth_for_these_limits": "the best for each doping"}, "ground_state": {"method": "r²SCAN", "program": "our DFT code", "energy_above_hull_meV_per_atom": 12, "magnetic_order": "none"}, "notes_on_the_results": {"notes": ["Aligned by the mean electrostatic potential, HSE06's valence-band top lies 0.90 eV below r²SCAN's, and its conduction-band bottom 0.22 eV above r²SCAN's, whose gap is 4.64 eV with the supercell's settings. The chemical potentials are bounded by the crystal's competing phases, calculated in our DFT code with r²SCAN at 0 K, and by O₂ at 1000 K and 1 bar, with free energies from CODATA and the NIST-JANAF tables. Any lower form of its own formula is ignored. These energies put the crystal 12 meV per atom above its competing phases of other formulas, which is within the functional's error, so it is taken as level with them, which narrows the chemical potentials' range or fixes them.", "With r²SCAN, VASP also relaxed the defects that come within 0.2 eV of setting the n-type limit in a larger supercell, of 240 atoms whose images lie 14.1 Å apart, and corrected them likewise. That changed their energies by −0.05 eV for the Al vacancy (3−). The results include those changes, while the structures and the other defects' energies are the first cell's. The first cell alone gave an n-type limit of 0.45 eV. In our tests, doubling the cell once more moved such defects' pinning levels by 0.03 eV on average, either way, and by 0.16 at most.", "p-type limit: not settled, since the atoms didn't settle around one form of Ga on O (5+), which might pin first. The structures that did settle put it at 0.62 eV or more, counted from the valence-band top into the gap. With the Fermi level at that value, the O vacancy (2+) costs nothing. This is with chemical potentials, counted from the elements at 0 K, of −3.57 eV for Ga, −6.62 eV for Al and −1.10 eV for O, in equilibrium with O₂ gas at 1000 K and 1 bar, solid Al₂O₃ from the Materials Project and solid Ga₂O₃ from the Materials Project.", "In that growth, with the Fermi level at the valence-band top, the formation energies, in the order in which the donors would pin it, are −1.25 eV for the O vacancy (2+), −1.48 eV for interstitial Al (3+), −0.98 eV for interstitial Ga (3+), −1.27 eV for Al on O (5+), −0.22 eV for Ga on O (5+), 0.95 eV for Ga on O (4+, spin 1/2), 1.04 eV for Al on O (4+, spin 1/2), 1.28 eV for Ga on O (3+), 3.19 eV for Al on O (3+), 2.68 eV for interstitial Al (2+, spin 1/2), 2.78 eV for interstitial Ga (2+, spin 1/2), 1.58 eV for the O vacancy (+, spin 1/2), 4.87 eV for Ga on O (2+, spin 1/2), 7.39 eV for Al on O (2+, spin 1/2), 6.30 eV for O on Ga (+), 6.35 eV for interstitial Ga (+), 6.37 eV for O on Al (+), 8.23 eV for Ga on O (+) and 11.36 eV for Al on O (+). Around the O vacancy (2+), one Ga atom nearby moves 1.1 Å away from the site, and then has 3 O at 1.81 Å.", "n-type limit: 0.46 eV, counted from the conduction-band bottom into the gap. With the Fermi level there, the Al vacancy (3−) costs nothing. This is with chemical potentials, counted from the elements at 0 K, of −0.18 eV for Ga, −3.23 eV for Al and −3.36 eV for O, in equilibrium with solid Al₂O₃ from the Materials Project, solid Ga₂O₃ from the Materials Project and solid GaO from our own calculations. The limit depends on how stable solid GaO really is, for which only a predicted structure was used.", "In that growth, with the Fermi level at the conduction-band bottom, the formation energies, in the order in which the acceptors would pin it, are −1.39 eV for the Al vacancy (3−), −0.51 eV for the Ga vacancy (3−), 1.28 eV for O on Al (5−), 0.83 eV for interstitial O (2−), 2.68 eV for O on Al (4−, spin 1/2), 2.00 eV for the Al vacancy (2−, spin 1/2), 2.17 eV for the Ga vacancy (2−, spin 1/2), 3.41 eV for O on Al (3−), 5.13 eV for O on Ga (3−), 6.65 eV for Ga on O (3−), 3.02 eV for interstitial O (−, spin 1/2), 6.23 eV for O on Al (2−, spin 1/2), 6.32 eV for O on Ga (2−, spin 1/2), 6.37 eV for Ga on O (2−, spin 1/2), 11.19 eV for Al on O (3−), 10.57 eV for Al on O (2−, spin 1/2), 6.43 eV for Ga on O (−, spin 1), 9.22 eV for O on Ga (−), 9.27 eV for O on Al (−) and 10.58 eV for Al on O (−). Where a defect costs more at a greater charge, by these energies it never takes that charge with the Fermi level in the gap. For a lower form of O on Al (5−) there is only a rough estimate from PBEsol, by which it would pin the Fermi level later. Around the Al vacancy (3−), its 6 nearest O (at first 1.86 to 2.03 Å away) move by up to 0.4 Å outwards.", "HSE06 often falls short in a gap this wide. DD-RSH-CAM, a hybrid whose exact exchange follows the crystal's screening in r²SCAN, puts the band edges 7.7 eV apart, by our DFT code and without spin–orbit coupling. In oxides that is often 0.5 eV or more too wide. With its edges in place of HSE06's, the same defects would give an n-type limit of 0.98 eV. In our tests on four oxides and nitrides, published n-type limits lay within about 0.2 eV of DD-RSH-CAM's, and three p-type ones between the two hybrids'.", "O on Ga (3+), O on Ga (2+), O on Al (3+) and O on Al (2+) are left out, since each doesn't hold that charge here, and takes electrons from the valence band or from distant atoms. O on Ga (5−), O on Ga (4−), Ga on Al (2−) and Ga on Al (−) are left out, since each doesn't hold that charge here, and gives electrons to the conduction band or to distant atoms. Whether a defect holds a charge was tested only in PBEsol or r²SCAN, so a state that is left out might be held with the Fermi level between r²SCAN's band edge and HSE06's."]}, "run_times": {"this_property": ["Our DFT code, r²SCAN single point (20 atoms, 48 k-points): 9 s on 4 vCPUs (Intel Xeon 6975P-C).", "Our DFT code, HSE06 single point with band energies (20 atoms, 36 k-points, bands at 6 k-points): 82 s on 16 vCPUs (AMD EPYC).", "Our DFT code, r²SCAN single point with band energies (20 atoms, 100 k-points, bands at 4 k-points): 10 s on 4 vCPUs (AMD EPYC 9R45).", "Our DFT code, r²SCAN DFPT Γ-point phonons, permittivity and Born charges with their ground state (20 atoms, 48 k-points, further k-points of its own for the field's response): 4 s on one H100 GPU.", "pydefect, finite-size charge corrections, 253 runs: 2 to 4 s each on 4 vCPUs, summing to 9.6 min.", "Our DFT code, r²SCAN DFPT permittivity and Born charges with their ground state (20 atoms, 48 k-points, further k-points of its own for the field's response): 11 s on 16 vCPUs (AMD EPYC).", "Our DFT code, RPA@r²SCAN dielectric matrix at one q-point with its ground state (20 atoms, 4 k-points, 801 empty bands, 150 eV screening cutoff): 9 s on 16 vCPUs (AMD EPYC).", "Our DFT code, DD-RSH-CAM single point (20 atoms, 36 k-points): 37 s on 16 vCPUs (AMD EPYC).", "Our DFT code, DD-RSH-CAM's screened stand-in single point with band energies (20 atoms, 36 k-points, bands at 6 k-points): 1.8 min on 16 vCPUs (Intel Xeon).", "Its runs, timed or not, include those on the perfect crystal, and any on an element, but not those behind its hull of competing phases."]}}